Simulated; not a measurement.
{"formula": "Y2Pt3InGa4", "space_group": "P-4m2", "property": "orbital make-up of the electronic states", "method": {"name": "r²SCAN, with Löwdin's projections of the states", "program": "our DFT code", "known_error": "In our tests on 61 crystals, our DFT code and VASP agreed within 0.05 eV on a centre and 1 point on a share nine times in ten, but another choice of orbitals often changes a share by 10 to 60% of itself, and typically moves a centre by 0.1 eV, or by 0.3 for an early metal's d and 0.7 for a metal's p."}, "notes": ["Our DFT code projects the states on free atoms' orbitals, made orthogonal by Löwdin's method, and our own script averages over energy, so counts and shares are approximate.", "A shell's centre is the mean energy of the middle 80% of its filled states, over all its element's atoms, and its marks are the means around their 10% and 90% points. Its count includes its share of the bonds, so a formally empty shell has one too.", "Energies are from the Fermi level, and states are counted down to −12 eV, or −17 for Y 4d, In 5s, In 5p, Ga 4s and Ga 4p. A shell may have gaps between its marks, so its centre is a mean and needn't be a level. Weight in a distant band can pull a mark far out, and the centre too.", "Densities of states are of both spins, and are converged to about 5%, except beside narrow peaks and in dips. Those at the Fermi level are averaged over about 0.1 eV, so beside a steep edge they take in its tail.", "The rest of the states lies in shells that aren't named, such as most elements' outer s, or in no orbital, as between the atoms. Most metals' empty p shells aren't projected on, so their neighbours' counts and shares take in part of that weight.", "The d shell of Y is wide enough to take in part of the neighbours' states, so its weight in the filled states and at the Fermi level can be too high.", "These states are calculated without spin–orbit coupling, which would split In 5p and Pt 5d."], "values": {"filled_shells": {"Y 4d": {"electrons_per_atom": 1.9, "centre_eV": -2.48, "lower_mark_eV": -6.9, "upper_mark_eV": -0.2}, "Pt 5d": {"electrons_per_atom": 9.0, "centre_eV": -3.67, "lower_mark_eV": -5.3, "upper_mark_eV": -2.0}, "In 5s": {"electrons_per_atom": 0.9, "centre_eV": -6.82, "lower_mark_eV": -9.8, "upper_mark_eV": -1.9}, "In 5p": {"electrons_per_atom": 2.2, "centre_eV": -4.04, "lower_mark_eV": -8.2, "upper_mark_eV": -0.8}, "Ga 4s": {"electrons_per_atom": 1.1, "centre_eV": -7.1, "lower_mark_eV": -9.7, "upper_mark_eV": -2.1}, "Ga 4p": {"electrons_per_atom": 2.3, "centre_eV": -3.42, "lower_mark_eV": -7.4, "upper_mark_eV": -0.5}}, "states_at_the_fermi_level_per_eV_per_atom": 0.45, "mean_states_per_eV_per_atom_in_ranges_from_the_fermi_level": {"−1.5 to 0 eV": 0.5, "−0.3 to 0 eV": 0.52, "0 to 0.3 eV": 0.41, "0 to 1.5 eV": 0.34}, "shares_at_the_fermi_level_percent": {"Ga 4p": 34, "Y 4d": 32, "Pt 5d": 18, "In 5p": 6, "Ga 4s": 3, "In 5s": 1, "the rest": 7}, "states_at_the_fermi_level_per_eV_per_atom_of_its_element": {"Y 4d": 0.73, "Pt 5d": 0.27, "In 5s": 0.023, "In 5p": 0.25, "Ga 4s": 0.034, "Ga 4p": 0.39}}, "structure": {"cell": {"a": 4.191, "c": 10.867}, "sites": [["Y", "2g", 0, 0.5, 0.2627], ["Pt", "1a", 0, 0, 0], ["Pt", "2g", 0, 0.5, 0.6287], ["In", "1b", 0.5, 0.5, 0], ["Ga", "1c", 0.5, 0.5, 0.5], ["Ga", "1d", 0, 0, 0.5], ["Ga", "2g", 0, 0.5, 0.8506]], "relaxed_in": "r²SCAN", "starting_structure": "a calculated one from the Alexandria database"}, "ground_state": {"method": "r²SCAN", "program": "our DFT code", "energy_above_hull_meV_per_atom": 54, "magnetic_order": "none"}, "notes_on_the_results": {"notes": ["Within 1.5 eV of the Fermi level the density of states, per eV and atom and averaged over about 0.1 eV, is highest (0.53) at −0.20 eV. Within 1.5 eV of the Fermi level it is lowest (0.23) at the upper end of that range."]}, "run_times": {"this_property": ["Our DFT code, r²SCAN single point with density of states (10 atoms, 324 k-points, 1,536-point k-mesh for the density of states): 30 s on 16 vCPUs (AMD EPYC)."]}}